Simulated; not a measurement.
{"formula": "Ba2Cu3MgF14", "space_group": "P-1", "property": "refractive index and optical absorption", "method": {"name": "r²SCAN by independent particles, moved to HSE06's gap, without excitons, local fields, phonons or spin–orbit coupling", "program": "dft", "known_error": "We have no test on magnets, and in our tests on 54 other crystals with direct gaps over 1.2 eV, it missed the refractive index measured below the gap by 3% on average."}, "notes": ["HSE06 can hold up moments and open a false gap in a compound of more than divalent copper that is really a metal.", "The onsets share the error of HSE06's gap. In our tests on 44 magnetic insulators of 3d metals, HSE06 missed the measured gap, mostly an edge of absorption, by 0.7 eV on average, and was usually too wide.", "The remaining notes are on the crystal's structure and ground state.", "r²SCAN can choose the wrong magnetic order, or give one to a crystal that really has none."], "caution": "Some of these results are doubtful; see the notes after them.", "structure": {"cell": {"a": 5.192, "b": 7.256, "c": 14.286, "alpha": 91.52, "beta": 89.59, "gamma": 110.06}, "sites": [["Ba", "2i", 0.2489, 0.6177, 0.3792], ["Ba", "2i", 0.369, 0.6234, 0.8808], ["Cu", "1a", 0, 0, 0], ["Cu", "1b", 0, 0, 0.5], ["Cu", "2i", 0.3718, 0.7656, 0.1273], ["Cu", "2i", 0.3924, 0.77, 0.6267], ["Mg", "2i", 0.0539, 0.9865, 0.7496], ["F", "2i", 0.0103, 0.9009, 0.377], ["F", "2i", 0.0818, 0.7787, 0.2087], ["F", "2i", 0.0913, 0.7546, 0.5449], ["F", "2i", 0.1073, 0.1116, 0.1217], ["F", "2i", 0.1258, 0.6889, 0.7243], ["F", "2i", 0.1751, 0.5091, 0.0857], ["F", "2i", 0.2332, 0.8514, 0.0192], ["F", "2i", 0.3204, 0.2285, 0.2898], ["F", "2i", 0.3232, 0.5071, 0.5904], ["F", "2i", 0.3395, 0.2531, 0.9534], ["F", "2i", 0.3797, 0.1588, 0.4816], ["F", "2i", 0.391, 0.9868, 0.8359], ["F", "2i", 0.4109, 0.0232, 0.661], ["F", "2i", 0.4733, 0.3391, 0.777]], "relaxed_in": "r²SCAN", "starting_structure": "a calculated one from the Materials Project"}, "values": {"refractive_index_at_long_wavelengths": 1.86, "electronic_permittivity": 3.49, "refractive_index_at_589_nm": 1.5, "refractive_index_at_589_nm_by_polarisation": {"at 25° from a": 2.38, "at 45° from c": 0.61, "at 44° from b": 1.7}, "birefringence_at_long_wavelengths": 0.354, "birefringence_at_589_nm": 1.772, "abbe_number": null, "onset_of_direct_absorption_at_1_per_μm_eV": 1.95, "onset_above_band_gap_eV": 0.0, "onset_of_direct_absorption_at_10_per_μm_eV": 1.95, "direct_absorption_at_589_nm_per_μm": 50, "efficiency_of_an_ideal_solar_cell_0.5_μm_thick_by_direct_absorption_percent": 16.7}, "ground_state": {"method": "r²SCAN", "program": "dft", "energy_above_hull_meV_per_atom": 26, "magnetic_order": "antiferromagnetic"}, "notes_on_the_results": {"notes": ["Every transition is moved up by 1.55 eV, which makes the least direct gap 1.95 eV, as in HSE06. That is also its band gap.", "The transition across r²SCAN's least direct gap is weak: its Kane energy 2|p|²/m is 0.06 eV, as a mean over polarisations. That is summed over the 2 transitions within about 0.03 eV of the lowest. No transition at that point up to 3.0 eV higher has a mean Kane energy of 1 eV. But absorption is strong just above that gap, so the transition across the least direct gap doesn't describe the edge.", "Some polarisation reaches 1 per μm at 1.95 eV, and at 2.41 eV all of them do, a spread of 0.46 eV. The first polarisation lies at 39° from a and the last at 32° from b, 79° apart. In between, the strongest absorption falls back to 0.04 per μm, at 2.28 eV.", "Up to 9 eV, the mean ε₂, smoothed by 0.1 eV, has peaks of 7.4 at 2.0 eV, 1.3 at 3.2 eV, 2.0 at 5.0 eV and 1.8 at 6.6 eV.", "Light of 589 nm lies above the direct gap, so the index there is the real part of a complex one, which we haven't tested and which can change fast with the wavelength. The mean index doesn't rise from 656 nm to 486, where it is 2.85 and 1.14, so it has no Abbe number.", "The mean indices, the absorption, its onsets and the efficiency are from n and k averaged over the three principal polarisations, whose permittivities are the eigenvalues of the complex tensor. The electronic permittivity is the mean of those eigenvalues in the static limit, and so needn't be the mean index squared. At 589 nm the three polarisations have indices of 0.22, 1.70 and 2.58, and coefficients 4πk/λ of 55, 0.31 and 95 per μm. The principal polarisations aren't all linear here, so their indices differ from those of linear ones, which give the birefringence. The onsets that are given for single polarisations are for linear ones, which needn't be these. Where the polarisations differ much, a real film or powder can be far from their mean, depending on its grains' size and orientation. For the first polarisation, ε₁ is negative, and a flat face would reflect 89% of the light, so the coefficient says how fast light dies away inside the crystal, and not how much of a beam is absorbed. Strong transitions at lower photon energies push at least one polarisation's ε₁ near or below zero there. Local fields and those transitions' lifetimes would move and weaken that resonance, so the values at this wavelength are only rough.", "Sunlight (AM1.5G) offers 15.7 mA/cm² above the band gap of 1.95 eV, of which a film 500 nm thick on a mirror, with no reflection at its front, absorbs 11.0. With only the radiative loss of a perfect absorber with that gap, a film's efficiency would be 16.7%. That is as uncertain as the absorption near the edge.", "At photon energies where a polarisation has a negative ε₁ and an ε₂ under 0.05, it reflects light and hardly absorbs it, so its k counts as zero in the absorption, the onsets and the efficiency. That holds for a uniform film, and for these smeared lines, which have no far tails. Lines with tails could absorb much of that light, and so could a film of very fine grains, unless all three ε₁ are negative. Counting that k would raise the efficiency from 16.7 to 17.7%.", "The shift exceeds the gap that it corrects, so the strength of the absorption near the edge is uncertain. Where that absorption is strong, the index is uncertain too, even at long wavelengths. In a magnet one shift for all transitions is crude, and those within an ion's own shell, which colour many such crystals, are missing.", "The remaining notes are on the crystal's structure and ground state.", "Started from a learned potential's guess instead, DFT relaxes the crystal into another form, with space group C2/c and 12.91 Å³ per atom, which is 5 meV per atom lower, and which the energy above the hull doesn't count.", "Without a U, the gap in r²SCAN of a compound with moments on an open d shell can be several times too narrow."]}, "run_times": {"this_property": ["HSE06 single point with band energies (80 atoms, 6 k-points, bands at 2 k-points, spin-polarised): 2.0 min on 32 vCPUs (AMD EPYC).", "r²SCAN single point with independent-particle optics (80 atoms, 64 k-points, 633 bands, k·p interpolation between the k-points, spin-polarised): 11 min on 16 vCPUs (AMD EPYC).", "r²SCAN single point with independent-particle optics (80 atoms, 64 k-points, 1 k-point for the optics, 130 empty bands, spin-polarised): 11 min on 16 vCPUs (AMD EPYC).", "Together these used 7.0 vCPU-hours."]}}